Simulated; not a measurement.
{"subject": "Segregation of Ru to the coincidence interface of Ir(111) with N-terminated TiN(111)", "series": ["Guests at the coincidence interface of Ir(111) with N-terminated TiN(111), in which the guest changes", "Ru at the interfaces of Ir (fcc), in which the other material or the faces that meet changes"], "method": "Plane-wave PAW r²SCAN, at a cutoff of 570 eV, with no spin–orbit coupling, zero-point energy or entropy. The periodic cell has 184 sites and one guest for every 1.02 nm² of the interface, 10.9 Å from its images. Its size is fixed, and its second interface, whose atoms are held, is 12.8 Å away across the Ir. The learned potential PET-MAD proposed forms at the interface from 44 starts. r²SCAN relaxed 10 of those forms, mostly the likeliest to be lowest. The perfect crystal, in a cell of 108 sites, was searched likewise. The starts had the guest both on sites and in holes, and an atom that it replaces goes to the perfect crystal. A guest beside a vacancy wasn't tried, and a large one may lie lower there. Nor was it tried on the sites of the TiN or inside that, where it may lie lower. Relaxations ran to 0.015 eV/Å, looser than the program's default, on 4 k-points with a Gaussian smearing of 0.25 eV. Each energy is a single point on 25 k-points, at a smearing of 0.15 eV, with a search for lower electronic states, extrapolated to no smearing. In those the program solves a few k-points and interpolates to the rest, which isn't its default, and the search's trials take a coarser mesh. The other cells' meshes are about as dense. The other methods are such single points on r²SCAN's lowest structures, scaled to their own volume of Ir: PBEsol (480 eV, lengths × 0.9959) and RPBE (480 eV, lengths × 1.011). Neighbours are an element's atoms up to 1.25 times as far as its nearest. A segregation energy is a form's energy less that of the guest's lowest form in the perfect crystal, so a negative one means that the interface binds it. Whether the guest would dissolve or precipitate isn't tested.", "known_errors": "In our tests on 6 cases at interfaces, twice the area moved the lowest segregation energy by 0.04 eV on average (8% of the mean size, and at most 0.11 eV), and the change in the work of separation by 0.07 eV on average (8% of the mean size, and at most 0.18 eV). Harder searches on other potentials found a form over 0.05 eV lower, in the bulk or at the interface, in none of 20 random cases, and on the faces in 4 of 20. None of those tests had a compound wire or SiO2. ", "lab_check": "Too few measurements could be compared to pass or fail our segregation energies at interfaces. Against the only one, a loosely measured enthalpy at Al's interface with Al₂O₃, r²SCAN bound the guest too weakly, by 57% of the measured size.", "clean_interface": {"method": "r²SCAN", "surface_cells_of_wire_and_partner": [16, 13], "angle_between_their_shortest_lattice_vectors_deg": 13.9, "wire_strain_percent": 0, "partner_principal_strains_percent": [0.8, 0.8], "wire_thickness_A": 12.8, "partner_thickness_A": 8.9, "wire_atoms_in_a_full_layer": 16, "wire_atoms_added_at_the_interface": -3, "wires_outer_layers": [{"atoms": 13, "spacing_from_the_partners_first_layer_A": 1.87}], "pairs_across_the_interface": {"Ir-N": {"shortest_A": 1.98, "within_2.54_A": {"pairs_per_nm2": 12.7, "mean_A": 2.0}}, "Ir-Ti": {"shortest_A": 2.95, "within_3.61_A": {"pairs_per_nm2": 29.3, "mean_A": 3.27}}}, "work_of_separation_J_m2": 2.52, "parted_face": "The faces keep the interface's own arrangement or number of atoms, so they aren't both perfect.", "work_of_adhesion_against_a_perfect_face_J_m2": 1.86, "work_of_parting_one_layer_within_the_wire_J_m2": 4.74, "found_by": "learned potentials' searches over translations and the number of the wire's atoms, with the lowest forms relaxed in r²SCAN. The orientation and termination were chosen, and the interface was kept sharp."}, "in_the_perfect_crystal": [{"form": "in place of Ir", "r²SCAN": {"site_without_the_guest": {"neighbours": "12 Ir at a mean 2.72 Å", "Voronoi_volume_A3": 14.2}, "guest_to_neighbours_A": {"Ir": [2.71, 2.71, 2.71, 2.71, 2.71, 2.71, 2.71, 2.71, 2.71, 2.71, 2.71, 2.71]}, "guest_Voronoi_volume_A3": 14.0, "largest_move_of_the_host_A": 0.01, "guest_Bader_charge_e": 0.38}}], "at_the_interface": [{"form": "interstitial, 0.8 Å from the plane", "such_places_per_nm2": 0.98, "r²SCAN": {"nearest_site_of_the_clean_cell_A": 2.23, "guest_to_neighbours_A": {"N": [2.16, 2.27], "Ir": [2.57, 2.64, 2.69, 2.71, 2.72, 2.75, 2.77, 2.89], "Ti": [2.9, 3.36, 3.51]}, "guest_Voronoi_volume_A3": 13.6, "largest_move_of_the_host_A": 0.22, "guest_Bader_charge_e": 0.56, "segregation_energy_eV": -0.08}}, {"form": "interstitial, 0.9 Å from the plane", "such_places_per_nm2": 0.98, "r²SCAN": {"nearest_site_of_the_clean_cell_A": 2.31, "guest_to_neighbours_A": {"N": [2.23, 2.45], "Ir": [2.56, 2.6, 2.63, 2.66, 2.69, 2.71, 2.8, 2.95], "Ti": [3.03, 3.32, 3.43]}, "guest_Voronoi_volume_A3": 13.8, "largest_move_of_the_host_A": 0.16, "guest_Bader_charge_e": 0.52, "segregation_energy_eV": -0.05}}, {"form": "in place of Ir, 0.9 Å from the plane", "such_places_per_nm2": 0.98, "r²SCAN": {"site_without_the_guest": {"neighbours": "1 N at a mean 1.98 Å and 7 Ir at a mean 2.71 Å", "Voronoi_volume_A3": 15.8}, "guest_to_neighbours_A": {"N": [1.97], "Ir": [2.55, 2.66, 2.67, 2.68, 2.75, 2.78, 2.79]}, "guest_Voronoi_volume_A3": 15.6, "largest_move_of_the_host_A": 0.04, "guest_Bader_charge_e": 0.58, "segregation_energy_eV": -0.02}}, {"form": "in place of Ir, 0.9 Å from the plane", "such_places_per_nm2": 0.98, "r²SCAN": {"site_without_the_guest": {"neighbours": "1 N at a mean 1.99 Å and 9 Ir at a mean 2.73 Å", "Voronoi_volume_A3": 13.6}, "guest_to_neighbours_A": {"N": [1.99], "Ir": [2.63, 2.63, 2.68, 2.69, 2.72, 2.73, 2.76, 2.77, 2.78]}, "guest_Voronoi_volume_A3": 13.4, "largest_move_of_the_host_A": 0.02, "guest_Bader_charge_e": 0.57, "segregation_energy_eV": -0.01}}, {"form": "in place of Ir, 0.9 Å from the plane", "such_places_per_nm2": 0.98, "r²SCAN": {"site_without_the_guest": {"neighbours": "1 N at a mean 1.99 Å and 9 Ir at a mean 2.73 Å", "Voronoi_volume_A3": 13.6}, "guest_to_neighbours_A": {"N": [2.0], "Ir": [2.62, 2.63, 2.7, 2.7, 2.72, 2.74, 2.76, 2.77, 2.77]}, "guest_Voronoi_volume_A3": 13.4, "largest_move_of_the_host_A": 0.02, "guest_Bader_charge_e": 0.56, "segregation_energy_eV": 0.01}}, {"form": "in place of Ir, 3.1 Å from the plane", "such_places_per_nm2": 0.98, "r²SCAN": {"site_without_the_guest": {"neighbours": "12 Ir at a mean 2.71 Å", "Voronoi_volume_A3": 14.1}, "guest_to_neighbours_A": {"Ir": [2.58, 2.67, 2.67, 2.67, 2.69, 2.7, 2.7, 2.71, 2.73, 2.74, 2.75, 2.81]}, "guest_Voronoi_volume_A3": 13.9, "largest_move_of_the_host_A": 0.02, "guest_Bader_charge_e": 0.38, "segregation_energy_eV": 0.01}}], "lowest_form": {"segregation_energy_eV": {"r²SCAN": -0.08}}, "cohesion": {"method": "The cell is parted between its two materials by 13 Å of vacuum, with a dipole correction, and relaxed. The change in the work of separation is the guest's energy on the faces less that in its lowest form at the interface (Rice and Wang's measure), so a positive one strengthens it and a negative one embrittles it. This is ideal brittle parting, with no plasticity, and it matters only as far as the guest gathers there. r²SCAN relaxed 6 of the potential's forms on the faces. The two materials stay joined at the cell's second interface.", "lab_check": "This sort missed its lab check, of the sign of a guest's effect on adhesion. With the guest in the lowest form that counted on either face, r²SCAN (in some cases r²SCAN+rVV10) had the right sign in 12 of 13 cases where it lowers a measured adhesion, and in 6 of 11 where it raises one (3 of 11 before we found values on oxides' faces unsound, and stopped counting them). With the guest kept on the wire's face those were 9 of 13 and 9 of 11. Most of the measurements are loose, and a bare face can be far more reactive than a real one.", "with_the_guest_on_the_face_of_the_wire": {"form": "added, in the outermost plane of the face of Ir", "r²SCAN": {"guest_to_neighbours_A": {"Ir": [2.65, 2.66, 2.66, 2.66, 2.67, 2.7, 2.71, 2.72, 2.72]}, "largest_move_of_the_host_A": 0.07, "guest_Bader_charge_e": 0.3, "change_in_work_function_eV": 0.05, "segregation_energy_eV": -1.18}, "change_in_work_of_separation_eV_per_guest": {"r²SCAN": -1.11}, "at_this_coverage": {"r²SCAN": {"J_m2": -0.17, "percent_of_the_clean_work": -6.9}}}, "with_the_guest_on_the_face_of_the_other_material": {"form": "added, 1.0 Å beyond the outermost plane of the face of TiN", "r²SCAN": {"guest_to_neighbours_A": {"N": [1.93, 1.93, 1.93], "Ti": [2.6, 2.6, 2.6]}, "largest_move_of_the_host_A": 0.17, "guest_Bader_charge_e": 0.96, "change_in_work_function_eV": -1.14, "segregation_energy_eV": 1.26}, "change_in_work_of_separation_eV_per_guest": {"r²SCAN": 1.34}, "at_this_coverage": {"r²SCAN": {"J_m2": 0.21, "percent_of_the_clean_work": 8.3}}}}, "structure": {"about": "The lowest form at the interface, relaxed in r²SCAN, in Å, from the guest outwards. The interface is normal to z.", "cell": [[10.875, 0.0, 0.0], [-5.437, 9.418, 0.0], [0.025, 1.084, 21.751]], "atoms": "Ru 0.00 0.00 0.00; N 0.64 1.24 1.65; N -0.23 -1.62 1.57; Ir 1.29 2.23 -0.10; Ir -1.31 -2.29 -0.10; Ir 1.30 0.72 -2.24; Ir 2.70 -0.19 -0.12; Ir -2.72 0.10 -0.10; Ir -0.05 -1.58 -2.25; Ir -1.40 0.79 -2.26; Ir -1.44 2.51 -0.11; Ti 1.02 -0.46 2.68; N -2.35 0.47 1.83; N 2.71 -0.89 1.76; Ti -1.06 1.70 2.71; Ti -1.91 -1.25 2.66; Ir 2.64 -1.65 -2.26; Ir -0.08 3.14 -2.28; Ir -2.76 -1.56 -2.27; N -1.40 3.38 1.71; N -0.60 0.02 4.01; Ti 1.89 2.45 2.74; Ti 0.29 -3.35 2.56; N -3.21 -2.42 1.77; N 3.60 2.00 1.85; Ir 3.95 2.26 -0.11; Ir -4.01 -2.33 -0.10; Ir 2.61 3.11 -2.27; N 1.96 -3.88 1.70; Ir 4.01 0.72 -2.27; Ir 1.23 -3.93 -2.26; N 1.50 4.14 1.67; N 2.31 0.74 4.05; Ir 1.28 -0.81 -4.48; Ir -0.08 1.55 -4.48; Ir -1.48 -3.92 -2.25; N 1.48 -2.16 3.99; Ir -1.44 -0.81 -4.49; Ir -4.15 0.78 -2.27; Ir -2.82 3.15 -2.27; Ti 3.94 0.29 2.74; Ir -4.21 2.41 -0.11; Ti 3.14 -2.60 2.66; Ir 4.18 -2.54 -0.10; Ti -3.98 0.94 2.78; N 0.23 2.91 4.02; N -1.44 -2.87 4.00; Ir 2.48 -4.60 -0.11; Ir 2.43 4.64 -0.09; N -2.68 2.19 4.07; Ti -0.17 4.60 2.71; N -4.33 2.63 1.86; Ir 5.42 -0.06 -0.10; Ir 2.64 1.54 -4.48; Ti 0.67 1.25 5.24; Ti -0.18 -1.67 5.18; N -3.55 -0.71 4.08; Ir -0.09 -3.16 -4.49; Ir -2.80 1.55 -4.48; N -5.25 -0.21 1.87; Ti -2.68 -4.13 2.71; Ti -3.05 3.87 2.71; Ti -2.22 0.51 5.24; N 4.79 -3.13 1.73; Ti 2.74 -0.95 5.25; Ir 5.37 -1.61 -2.27; Ir 3.98 -3.97 -2.26; Ir 4.00 -0.82 -4.48; Ir 1.27 3.90 -4.49; Ir 2.62 -3.17 -4.48; Ir -1.45 3.90 -4.48; Ir -2.80 -3.16 -4.48; N 4.40 -1.43 4.07; Ir -4.15 -0.81 -4.49; N 3.15 3.64 4.05; Ti -1.42 3.39 5.24; N 1.07 -0.47 6.41; Ti -3.15 -2.39 5.22; Ti 3.56 1.97 5.28; Ir -0.08 -0.01 -6.71; N -1.02 1.71 6.45; N -1.84 -1.19 6.39; Ir -5.55 3.12 -2.28; Ti 1.91 -3.87 5.21; Ti 1.45 4.15 5.24; Ti 6.02 -1.94 2.74; N 3.58 -4.34 4.02; N -5.63 1.47 4.11; N 1.88 2.44 6.45; Ir 2.64 -0.02 -6.71; Ir 1.27 -2.38 -6.69; N 0.23 -3.37 6.38; Ir 1.28 2.33 -6.72; Ir -1.44 2.33 -6.72; Ir -1.46 -2.38 -6.70; Ir -2.80 -0.03 -6.70; Ir -4.17 3.90 -4.49; Ir -5.52 1.54 -4.49; Ti -5.98 3.14 2.76; Ti -4.33 2.66 5.28; Ir -5.73 4.68 -0.09; N 3.99 0.26 6.48; N -3.93 1.00 6.45; N -4.77 4.37 4.05; N 3.16 -2.66 6.43; Ir 5.35 -3.17 -4.48; Ti 5.66 -0.22 5.29; Ti -0.56 -0.02 7.75; Ti 4.80 -3.14 5.25; N -0.19 4.61 6.46; N -2.70 -4.08 6.40; Ir 6.68 -3.94 -2.27; N -3.10 3.88 6.45; Ir 3.98 -2.39 -6.71; Ti 2.32 0.66 7.82; Ti 1.52 -2.25 7.74; N -6.40 4.80 1.82; Ir -0.09 -4.73 -6.71; Ir -4.16 2.34 -6.70; Ir -4.18 -2.38 -6.71; Ti 0.22 2.89 7.75; Ti -1.44 -2.86 7.71; N 6.49 -3.60 4.03; Ti -2.69 2.22 7.76; Ti -3.47 -0.62 7.76; Ir 2.63 -4.73 -6.73; Ir -5.53 -0.03 -6.69; Ir -2.81 -4.73 -6.72; N -0.15 -1.74 8.64; N 0.67 1.18 8.75; N -2.18 0.52 8.70; Ir -1.46 0.74 -8.91; N 6.08 -1.91 6.44; Ir 1.28 0.79 -8.94; Ir -0.12 -1.58 -8.93; Ir -6.89 3.91 -4.49; Ti 3.06 3.67 7.76; Ti 4.48 -1.41 7.83; N 2.75 -1.07 8.72; N -6.05 3.16 6.44; Ir 2.58 -1.57 -8.90; Ir -0.08 3.11 -8.91; Ti -1.83 5.07 7.75; N -3.06 -2.33 8.64; Ir -2.83 -1.63 -8.93; N 3.47 2.00 8.73; Ti -6.46 4.86 5.21; N -1.44 3.40 8.92; N 1.88 -3.92 8.70; N 1.43 4.19 8.71; Ir 4.04 0.78 -8.90; Ti -5.68 1.52 7.84; Ir 5.35 -4.74 -6.72; Ir 2.67 3.11 -8.94; Ir 1.25 -3.92 -8.94; Ir -2.81 3.12 -8.91; Ir -4.14 0.74 -8.93; Ir -1.45 -3.95 -8.95; Ir -6.88 2.33 -6.71; Ti -4.84 4.35 7.78; N -4.41 2.68 8.75; N 5.77 -0.15 8.73; N 4.86 -3.09 8.77; Ir 5.33 -1.64 -8.90; Ir 3.95 -3.97 -8.94; Ir 1.23 0.40 10.59; Ir -1.55 0.28 10.62; Ti 6.52 -3.55 7.78; Ir -0.10 -2.02 10.62; Ir -5.50 3.13 -8.93; Ir -0.09 2.64 10.66; Ir 2.59 -1.92 10.62; Ir -2.84 -2.14 10.63; Ir 2.82 2.59 10.62; Ir -2.76 2.63 10.66; Ir -4.26 0.14 10.62; Ir 4.01 0.27 10.77; Ir 1.34 4.87 10.62; Ir -1.43 4.96 10.66; Ir 6.70 -3.98 -8.93; N -6.53 4.87 8.64; Ir 5.29 -2.20 10.60; Ir -5.36 2.62 10.60; Ir -4.08 5.08 10.61; Ir -6.79 4.97 10.63"}, "notes_on_the_results": {"doubts": ["In RPBE, at the interface, there's no value. Another form or spin state lies over 0.05 eV below r²SCAN's lowest there, in that method."]}, "run_times": ["relaxations with the learned potential PET-MAD, which propose the guest's sites, 3 runs (108 to 184 atoms): 115 to 214 s each on 16 vCPUs (AMD EPYC).", "r²SCAN relaxation, 4 runs (108 to 109 atoms): 135 to 591 s each on 8 vCPUs (AMD EPYC).", "r²SCAN single point, with a search for lower electronic states, in the DFT code, 8 runs (108 to 185 atoms): 302 to 3,905 s each on 16 vCPUs (AMD EPYC, Intel Xeon).", "r²SCAN single point, with a search for lower electronic states, in the DFT code, 2 runs (108 to 184 atoms): 52 to 96 s each on one H200.", "PBEsol stresses of the perfect crystal, for its lattice, in the DFT code (1 atoms): 5 s on 16 vCPUs (AMD EPYC).", "PBEsol single point, with a search for lower electronic states, in the DFT code (108 atoms): 148 s on 16 vCPUs (Intel Xeon).", "PBEsol single point, with a search for lower electronic states, in the DFT code, 3 runs (108 to 184 atoms): 21 to 62 s each on one H200.", "RPBE stresses of the perfect crystal, for its lattice, in the DFT code (1 atoms): 5 s on 16 vCPUs (AMD EPYC).", "RPBE single point, with a search for lower electronic states, in the DFT code (108 atoms): 572 s on 16 vCPUs (Intel Xeon).", "RPBE single point, with a search for lower electronic states, in the DFT code, 3 runs (108 to 184 atoms): 22 to 40 s each on one H200.", "r²SCAN relaxation, 13 runs (184 to 185 atoms): 301 to 1,751 s each on 16 vCPUs (AMD EPYC, Intel Xeon).", "PBEsol single point, with a search for lower electronic states, in the DFT code, 4 runs (185 atoms): 34 to 49 s each on one H100.", "RPBE single point, with a search for lower electronic states, in the DFT code, 4 runs (185 atoms): 38 to 51 s each on one H100.", "r²SCAN relaxation, 10 runs (183 to 185 atoms): 23 to 36 s each on one H100.", "r²SCAN single point, with a search for lower electronic states, in the DFT code, 3 runs (185 atoms): 100 to 118 s each on one H100."]}